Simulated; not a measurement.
{"material": "Ag(111) on MoB(110) (α-MoB structure)", "family": "metal films on borides", "design": {"metal": "Ag(111)", "substrate": "MoB(110)"}, "interface": "Ag(111) on MoB(110) (α-MoB structure)", "metal_structure": "fcc", "model": "A clean film on a clean face, at 0 K. It is strained to a common cell with at least six of its atoms to a layer, and never to a smaller one or a multiple of that, even where the two lattices match, so it usually meets the face at many different sites. The work of adhesion is the work to part them, or twice the metal's surface energy if that is less. The contact angle follows from it by the Young–Dupré equation.", "method": "r²SCAN+rVV10 with PAW at 450 eV, in the DFT code. The learned potential PET-MAD searched for the face's reconstruction and the film's placing, and DFT relaxed the lowest that it found, with the ceramic's lower half held and the film's outer layers rigid. There is no dipole correction. Each material's crystal and surface energy, and an insulator's band edges, were calculated once beforehand, and aren't among this design's timed runs.", "check_against_measurements": {"summary": "The work of adhesion was compared with published wetting, mostly read at second hand (Samsonov 1973, Passerone 2006 and 2007, and others). Nearly all is of liquid drops, whose works were divided by 0.78, the median ratio of the liquids' measured tensions to the calculated surface energies. On 18 pairs, changes were 1.21 J/m² off, against 1.36 for predicting none. All 18 were calculated to wet fully, though 13 were measured at over 90°, perhaps on oxidised faces. Each value is then twice the metal's surface energy, whatever the substrate. With one disputed pair, Cu on TiB₂, the method is no better than predicting no change. The height is unchecked. Those pairs are all on TiB₂, ZrB₂ and HfB₂, so the other borides are unchecked, as are films of Sb, Bi and compounds.", "properties": {"work of adhesion": {"bar": "missed, with an error in a change of 1.21 J/m² where at most 0.45 was allowed, and 55% of signs right where 80% were needed", "least_change_taken_as_resolved": "1.3 J/m²"}}}, "caution": "Some of these results are doubtful; see the notes after them.", "work_of_adhesion_J_per_m2": 2.3, "work_to_part_J_per_m2": 2.3, "work_to_part_before_sides_relax_J_per_m2": 2.64, "work_to_part_by_PET_MAD_J_per_m2": 1.75, "given_back_as_sides_relax_J_per_m2": {"film": 0.28, "ceramic": 0.07}, "contact_angle_degrees": 31, "metal_surface_energy_J_per_m2": 1.24, "ceramic_surface_energy_mean_of_both_faces_J_per_m2": 3.14, "first_layer_above_highest_ceramic_atom_angstrom": 1.91, "first_layer_to_nearest_ceramic_atom": {"Ag–Mo": {"least_angstrom": 2.74, "mean_angstrom": 2.9, "film_atoms": 15, "film_atoms_near_the_least": 12, "near_means_within_angstrom": 0.35}, "Ag–B": {"least_angstrom": 2.25, "mean_angstrom": 2.58, "film_atoms": 15, "film_atoms_near_the_least": 12, "near_means_within_angstrom": 0.35}}, "in_the_top_angstrom_of_a_cell_of_the_bare_face": "4 B and 2 Mo", "area_angstrom2": 111.7, "film_principal_strains": [0.0613, -0.0239], "angle_as_laid_between_film_shortest_in_plane_bond_and_face_shortest_repeat_degrees": 11.4, "k_mesh": [3, 2, 1], "crystals": ["MoB is indexed in I41/amd, with a = 3.111 Å, c = 16.931 Å, as DFT relaxed it. It started from the Crystallography Open Database's entry 9008953, which PET-MAD relaxed first."], "structure_relaxed_by_PET_MAD": {"cell_angstrom": [[-7.64, -4.259, 0.0], [3.32, -12.776, 0.0], [0.0, 0.0, 27.803]], "elements": ["Mo", "Mo", "Mo", "Mo", "Mo", "Mo", "B", "B", "B", "B", "B", "B", "Mo", "Mo", "Mo", "Mo", "Mo", "Mo", "B", "B", "B", "B", "B", "B", "Mo", "Mo", "Mo", "Mo", "Mo", "Mo", "B", "B", "B", "B", "B", "B", "Mo", "Mo", "Mo", "Mo", "Mo", "Mo", "B", "B", "B", "B", "B", "B", "Mo", "Mo", "Mo", "Mo", "Mo", "Mo", "B", "B", "B", "B", "B", "B", "Mo", "Mo", "Mo", "Mo", "Mo", "Mo", "B", "B", "B", "B", "B", "B", "Mo", "Mo", "Mo", "Mo", "Mo", "Mo", "B", "B", "B", "B", "B", "B", "Mo", "Mo", "Mo", "Mo", "Mo", "Mo", "B", "B", "B", "B", "B", "B", "Ag", "Ag", "Ag", "Ag", "Ag", "Ag", "Ag", "Ag", "Ag", "Ag", "Ag", "Ag", "Ag", "Ag", "Ag", "Ag", "Ag", "Ag", "Ag", "Ag", "Ag", "Ag", "Ag", "Ag", "Ag", "Ag", "Ag", "Ag", "Ag", "Ag", "Ag", "Ag", "Ag", "Ag", "Ag", "Ag", "Ag", "Ag", "Ag", "Ag", "Ag", "Ag", "Ag", "Ag", "Ag", "Ag", "Ag", "Ag", "Ag", "Ag", "Ag", "Ag", "Ag", "Ag", "Ag", "Ag", "Ag", "Ag", "Ag", "Ag"], "positions_angstrom": [[-3.82, -5.542, 5.65], [-1.606, -14.059, 5.65], [-2.713, -9.8, 5.65], [-1.606, -7.235, 5.649], [-2.713, -2.976, 5.649], [-0.499, -11.494, 5.649], [-1.502, -4.918, 5.5], [0.711, -13.436, 5.5], [-0.396, -9.177, 5.5], [-3.923, -7.859, 5.5], [-5.03, -3.6, 5.5], [-2.816, -12.118, 5.5], [-5.914, -7.217, 6.621], [-3.701, -15.734, 6.621], [-4.807, -11.476, 6.621], [0.487, -5.56, 6.621], [-0.62, -1.301, 6.621], [1.594, -9.819, 6.621], [0.523, -7.842, 6.202], [-0.584, -3.583, 6.202], [1.63, -12.1, 6.202], [-5.947, -4.935, 6.207], [-3.733, -13.452, 6.207], [-4.84, -9.194, 6.207], [-3.262, -7.685, 7.715], [-4.369, -3.427, 7.715], [-2.156, -11.944, 7.715], [-2.164, -5.091, 7.715], [0.049, -13.609, 7.715], [-1.057, -9.35, 7.715], [-0.888, -7.054, 7.713], [-1.995, -2.796, 7.713], [0.218, -11.313, 7.713], [-4.539, -5.722, 7.712], [-2.326, -14.239, 7.712], [-3.433, -9.981, 7.712], [-6.494, -5.098, 8.771], [-4.28, -13.615, 8.771], [-5.387, -9.356, 8.771], [1.068, -7.679, 8.771], [-0.039, -3.42, 8.771], [2.174, -11.937, 8.771], [-0.167, -5.726, 8.771], [-1.274, -1.468, 8.771], [0.94, -9.985, 8.771], [-5.26, -7.05, 8.771], [-3.046, -15.567, 8.771], [-4.153, -11.309, 8.771], [-3.844, -5.549, 9.928], [-1.63, -14.071, 9.925], [-2.737, -9.808, 9.916], [-1.581, -7.223, 9.929], [-2.686, -2.969, 9.927], [-0.476, -11.485, 9.915], [-1.453, -4.925, 9.936], [0.759, -13.444, 9.933], [-0.35, -9.181, 9.928], [-3.971, -7.852, 9.937], [-5.078, -3.596, 9.934], [-2.863, -12.113, 9.928], [-5.971, -7.218, 10.954], [-3.757, -15.739, 10.956], [-4.871, -11.479, 10.929], [0.548, -5.556, 10.963], [-0.559, -1.298, 10.95], [1.658, -9.814, 10.926], [0.376, -7.857, 10.965], [-0.722, -3.601, 10.964], [1.473, -12.115, 10.969], [-5.809, -4.919, 10.961], [-3.586, -13.437, 10.96], [-4.687, -9.181, 10.975], [-3.293, -7.696, 12.115], [-4.412, -3.439, 12.113], [-2.196, -11.935, 12.1], [-2.116, -5.088, 12.117], [0.084, -13.605, 12.107], [-1.018, -9.364, 12.095], [-0.963, -7.064, 12.316], [-2.086, -2.786, 12.308], [0.167, -11.321, 12.248], [-4.441, -5.738, 12.319], [-2.249, -14.237, 12.299], [-3.382, -9.98, 12.253], [-6.497, -5.107, 13.043], [-4.335, -13.612, 13.016], [-5.441, -9.366, 13.047], [1.123, -7.699, 13.028], [-0.031, -3.419, 13.045], [2.234, -11.93, 13.033], [-0.115, -5.756, 13.22], [-1.205, -1.456, 13.156], [0.982, -10.02, 13.125], [-5.324, -7.068, 13.17], [-3.091, -15.549, 13.203], [-4.201, -11.283, 13.126], [-6.605, -13.69, 15.327], [-1.6, -10.635, 14.953], [-7.051, -16.567, 15.252], [-4.137, -11.948, 15.312], [-1.811, -13.613, 14.756], [0.612, -15.208, 14.776], [-4.167, -15.161, 15.434], [-1.774, -16.514, 15.152], [1.965, -17.612, 15.206], [-4.682, -18.034, 15.368], [-0.48, -18.916, 14.792], [-1.352, -7.754, 14.807], [-2.96, -20.226, 15.428], [-3.866, -8.975, 15.34], [-6.568, -10.462, 15.454], [-7.561, -12.257, 17.532], [-2.348, -9.504, 17.576], [0.212, -10.891, 17.629], [-4.951, -10.837, 17.69], [-2.256, -12.343, 17.421], [0.302, -13.85, 17.527], [-4.872, -13.657, 17.642], [-2.232, -15.166, 17.596], [0.318, -16.666, 17.353], [-4.835, -16.589, 17.702], [-2.214, -18.086, 17.433], [0.734, -19.451, 17.352], [-4.741, -19.512, 17.636], [-1.765, -20.838, 17.741], [-4.422, -22.223, 17.712], [-0.97, -6.732, 19.95], [-3.517, -8.152, 19.95], [-0.816, -9.571, 19.95], [-6.064, -9.571, 19.95], [-3.362, -10.991, 19.95], [-0.661, -12.41, 19.95], [-5.909, -12.41, 19.95], [-3.207, -13.83, 19.95], [-0.506, -15.25, 19.95], [-5.754, -15.25, 19.95], [-3.053, -16.669, 19.95], [-0.351, -18.089, 19.95], [-5.599, -18.089, 19.95], [-2.898, -19.508, 19.95], [-5.444, -20.928, 19.95], [-6.706, -13.83, 22.303], [-1.613, -10.991, 22.303], [-6.551, -16.669, 22.303], [-4.159, -12.41, 22.303], [-1.458, -13.83, 22.303], [1.243, -15.25, 22.303], [-4.005, -15.25, 22.303], [-1.303, -16.669, 22.303], [1.398, -18.089, 22.303], [-3.85, -18.089, 22.303], [-1.148, -19.508, 22.303], [-1.768, -8.152, 22.303], [-3.695, -20.928, 22.303], [-4.314, -9.571, 22.303], [-6.861, -10.991, 22.303]]}, "structure_relaxed_by_DFT": {"cell_angstrom": [[-7.64, -4.259, 0.0], [3.32, -12.776, 0.0], [0.0, 0.0, 27.803]], "elements": ["Mo", "Mo", "Mo", "Mo", "Mo", "Mo", "B", "B", "B", "B", "B", "B", "Mo", "Mo", "Mo", "Mo", "Mo", "Mo", "B", "B", "B", "B", "B", "B", "Mo", "Mo", "Mo", "Mo", "Mo", "Mo", "B", "B", "B", "B", "B", "B", "Mo", "Mo", "Mo", "Mo", "Mo", "Mo", "B", "B", "B", "B", "B", "B", "Mo", "Mo", "Mo", "Mo", "Mo", "Mo", "B", "B", "B", "B", "B", "B", "Mo", "Mo", "Mo", "Mo", "Mo", "Mo", "B", "B", "B", "B", "B", "B", "Mo", "Mo", "Mo", "Mo", "Mo", "Mo", "B", "B", "B", "B", "B", "B", "Mo", "Mo", "Mo", "Mo", "Mo", "Mo", "B", "B", "B", "B", "B", "B", "Ag", "Ag", "Ag", "Ag", "Ag", "Ag", "Ag", "Ag", "Ag", "Ag", "Ag", "Ag", "Ag", "Ag", "Ag", "Ag", "Ag", "Ag", "Ag", "Ag", "Ag", "Ag", "Ag", "Ag", "Ag", "Ag", "Ag", "Ag", "Ag", "Ag", "Ag", "Ag", "Ag", "Ag", "Ag", "Ag", "Ag", "Ag", "Ag", "Ag", "Ag", "Ag", "Ag", "Ag", "Ag", "Ag", "Ag", "Ag", "Ag", "Ag", "Ag", "Ag", "Ag", "Ag", "Ag", "Ag", "Ag", "Ag", "Ag", "Ag"], "positions_angstrom": [[-3.82, -5.542, 5.65], [-1.606, -14.059, 5.65], [-2.713, -9.8, 5.65], [-1.606, -7.235, 5.649], [-2.713, -2.976, 5.649], [-0.499, -11.494, 5.649], [-1.502, -4.918, 5.5], [0.711, -13.436, 5.5], [-0.396, -9.177, 5.5], [-3.923, -7.859, 5.5], [-5.03, -3.6, 5.5], [-2.816, -12.118, 5.5], [-5.914, -7.217, 6.621], [-3.701, -15.734, 6.621], [-4.807, -11.476, 6.621], [0.487, -5.56, 6.621], [-0.62, -1.301, 6.621], [1.594, -9.819, 6.621], [0.523, -7.842, 6.202], [-0.584, -3.583, 6.202], [1.63, -12.1, 6.202], [-5.947, -4.935, 6.207], [-3.733, -13.452, 6.207], [-4.84, -9.194, 6.207], [-3.262, -7.685, 7.715], [-4.369, -3.427, 7.715], [-2.156, -11.944, 7.715], [-2.164, -5.091, 7.715], [0.049, -13.609, 7.715], [-1.057, -9.35, 7.715], [-0.888, -7.054, 7.713], [-1.995, -2.796, 7.713], [0.218, -11.313, 7.713], [-4.539, -5.722, 7.712], [-2.326, -14.239, 7.712], [-3.433, -9.981, 7.712], [-6.494, -5.098, 8.771], [-4.28, -13.615, 8.771], [-5.387, -9.356, 8.771], [1.068, -7.679, 8.771], [-0.039, -3.42, 8.771], [2.174, -11.937, 8.771], [-0.167, -5.726, 8.771], [-1.274, -1.468, 8.771], [0.94, -9.985, 8.771], [-5.26, -7.05, 8.771], [-3.046, -15.567, 8.771], [-4.153, -11.309, 8.771], [-3.837, -5.551, 9.914], [-1.627, -14.07, 9.913], [-2.732, -9.809, 9.912], [-1.584, -7.221, 9.916], [-2.694, -2.966, 9.913], [-0.481, -11.483, 9.911], [-1.458, -4.918, 9.924], [0.753, -13.437, 9.92], [-0.353, -9.175, 9.922], [-3.964, -7.854, 9.923], [-5.074, -3.6, 9.92], [-2.861, -12.114, 9.92], [-5.965, -7.221, 10.938], [-3.753, -15.739, 10.941], [-4.864, -11.475, 10.921], [0.543, -5.552, 10.944], [-0.568, -1.294, 10.936], [1.649, -9.814, 10.919], [0.378, -7.846, 10.961], [-0.724, -3.589, 10.947], [1.476, -12.107, 10.952], [-5.807, -4.927, 10.948], [-3.588, -13.443, 10.956], [-4.688, -9.184, 10.955], [-3.315, -7.682, 12.085], [-4.439, -3.422, 12.078], [-2.221, -11.924, 12.076], [-2.088, -5.094, 12.087], [0.105, -13.609, 12.08], [-0.991, -9.361, 12.077], [-0.95, -7.065, 12.333], [-2.09, -2.803, 12.325], [0.139, -11.335, 12.325], [-4.445, -5.713, 12.322], [-2.265, -14.226, 12.3], [-3.352, -9.956, 12.332], [-6.512, -5.118, 13.028], [-4.35, -13.621, 13.025], [-5.445, -9.365, 13.02], [1.14, -7.673, 13.038], [-0.025, -3.396, 13.026], [2.238, -11.916, 13.011], [-0.119, -5.741, 13.198], [-1.232, -1.463, 13.128], [0.973, -10.014, 13.111], [-5.304, -7.051, 13.138], [-3.081, -15.548, 13.183], [-4.192, -11.277, 13.112], [-6.565, -13.695, 15.283], [-1.604, -10.622, 14.899], [-7.084, -16.576, 15.198], [-4.147, -11.93, 15.273], [-1.848, -13.576, 14.712], [0.539, -15.189, 14.761], [-4.163, -15.191, 15.379], [-1.783, -16.551, 15.099], [1.985, -17.55, 15.148], [-4.729, -18.047, 15.293], [-0.379, -18.884, 14.716], [-1.296, -7.761, 14.795], [-2.895, -20.12, 15.328], [-3.829, -8.914, 15.27], [-6.534, -10.377, 15.411], [-7.568, -12.261, 17.448], [-2.362, -9.53, 17.498], [0.206, -10.895, 17.545], [-4.966, -10.852, 17.617], [-2.252, -12.356, 17.365], [0.323, -13.861, 17.467], [-4.855, -13.676, 17.561], [-2.216, -15.179, 17.507], [0.349, -16.672, 17.328], [-4.826, -16.606, 17.608], [-2.167, -18.093, 17.395], [0.699, -19.474, 17.296], [-4.698, -19.526, 17.539], [-1.806, -20.881, 17.636], [-4.467, -22.244, 17.627], [-0.98, -6.74, 19.819], [-3.526, -8.16, 19.819], [-0.825, -9.58, 19.819], [-6.073, -9.58, 19.819], [-3.372, -10.999, 19.819], [-0.67, -12.419, 19.819], [-5.918, -12.419, 19.819], [-3.217, -13.838, 19.819], [-0.516, -15.258, 19.819], [-5.764, -15.258, 19.819], [-3.062, -16.677, 19.819], [-0.361, -18.097, 19.819], [-5.609, -18.097, 19.819], [-2.908, -19.517, 19.819], [-5.454, -20.936, 19.819], [-6.716, -13.838, 22.172], [-1.622, -10.999, 22.172], [-6.561, -16.677, 22.172], [-4.169, -12.419, 22.172], [-1.468, -13.838, 22.172], [1.234, -15.258, 22.172], [-4.014, -15.258, 22.172], [-1.313, -16.677, 22.172], [1.389, -18.097, 22.172], [-3.86, -18.097, 22.172], [-1.158, -19.516, 22.172], [-1.777, -8.16, 22.172], [-3.705, -20.936, 22.172], [-4.324, -9.58, 22.172], [-6.87, -10.999, 22.172]]}, "notes_on_the_results": {"warnings": ["The first layer's atoms have moved sideways against one another by 0.6 Å in rms, so that layer has turned or rearranged under the rest of the film, and the results are for that structure. In PET-MAD this placing takes 1.75 J/m² to part, against a median of 1.75 for all 16."]}, "run_times": ["search of a film's placings with PET-MAD (156 atoms): 104 s on 16 vCPUs (AMD EPYC).", "r²SCAN+rVV10 relaxation of a slab, 5 runs (60 to 156 atoms): 138 to 573 s each on 16 vCPUs (AMD EPYC, Intel Xeon)."]}